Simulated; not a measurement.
{"formula": "Rb2(AsF6)F2", "space_group": "C2/m", "property": "magnetic ground state among collinear orders", "method": {"name": "r²SCAN", "program": "dft", "known_error": "On insulators without a U in our tests, it told rightly whether a magnet has a net moment or is an antiferromagnet in 124 of 135, missed measured ordered moments by 0.4 μB on average, and gave an order to 9 of 22 that really have none. Its competing phases and elements may have used any of our builds. Put on one zero, their energies agreed within 0.13 meV per atom in nine of ten, but about one magnetic run in fifty ended in another state."}, "notes": ["The moments are spins alone, and a site's is that within a sphere whose radius is about 0.4 of its atom's shortest bond.", "A label such as F2 counts that element's sites, in the structure's order.", "Where the moments lie on non-metals, the gap in r²SCAN can be far narrower than a hybrid functional's."], "caution": "Some of these results are doubtful; see the notes after them.", "structure": {"cell": {"a": 11.255, "b": 8.091, "c": 5.067, "beta": 113.43}, "sites": [["Rb", "4i", 0.3248, 0, 0.7049], ["As", "2a", 0, 0, 0], ["F", "4i", 0.0937, 0, 0.8002], ["F", "4i", 0.4315, 0, 0.3036], ["F", "8j", 0.1001, 0.1521, 0.2235]], "relaxed_in": "r²SCAN", "starting_structure": "a calculated one from the Alexandria database"}, "values": {"magnetic_order": "ferromagnetic", "kind_of_order_is_decided_in_this_method": false, "net_moment_μB_per_formula_unit": 1.0, "magnetisation_T": 0.055, "site_moments_μB": {"F2": 0.48}, "list_of_orders": [{"order": "parallel spins", "energy_meV_per_magnetic_atom": 0}, {"order": "spins opposed in none of the F2–F2 pairs at 3.95 Å and half at 5.70 Å", "energy_meV_per_magnetic_atom": 0.0}, {"order": "spins opposed in none of the F2–F2 pairs at 3.95 Å and all at 5.70 Å", "energy_meV_per_magnetic_atom": 0.0}, {"order": "spins opposed in all of the F2–F2 pairs at 3.95 Å and half at 5.70 Å", "energy_meV_per_magnetic_atom": 0.2}]}, "ground_state": {"method": "r²SCAN", "program": "dft", "energy_above_hull_meV_per_atom": 44}, "notes_on_the_results": {"notes": ["By their coarse meshes of k-points, the list's energies can be several meV off.", "The lowest orders that were compared lie within 1 meV per magnetic atom of each other, so in this method the crystal would order only below about 10 K, if at all, unless other pairs of spins couple more strongly.", "The magnetic order is undecided, since the lowest states are too close to rank with confidence. One of them has opposed spins and no net moment, and the values are for another.", "This is the lowest state found from 13 collinear starts. The list's distances and energies, per magnetic atom, are from rougher runs with fewer k-points, on the structure relaxed from parallel spins. With the full k-points, and relaxed only where that promised a gain, the best other state lies within 0.1 meV per magnetic atom of it. The list leaves out further states, from +0.2 up. The atoms that count as magnetic here are 1/4 of the F."]}}